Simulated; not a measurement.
{"formula": "MnRhSi", "space_group": "Pnma", "property": "surface energy and work function", "of": {"face": "(1 0 0)", "termination": "Mn, with Rh at 0.82 Å beneath it as cut"}, "method": {"name": "r²SCAN on a slab", "program": "dft", "known_error": "In our r²SCAN tests on four faces of Fe and Ni, work functions were 0.25 to 1.0 eV too low, and Fe's mean surface energy matched measurement; other magnets' are untested."}, "notes": ["The slab was started in the crystal's magnetic order, and no other was tried at the face.", "The surface stress is rough: in our test on one face of a metal, it went from 0.8 to 1.9 N/m with the mesh and the thickness.", "The moments are sizes, for each element's outermost atoms, however deep those lie. Each is within a sphere whose radius is about 0.4 of its atom's shortest bond, so a change in that bond at the face changes the value by that alone.", "The cut breaks 21.9 Mn–Rh (2.84 to 2.88 Å), 14.6 Mn–Mn (3.20 to 3.24 Å), 14.6 Mn–Si (2.68 Å), 7.3 Rh–Rh (2.89 Å) and 7.3 Rh–Si (2.40 Å) bonds per nm², for the two new faces together.", "The slab is bare and stoichiometric. A learned potential (PET-OMat) chose its cut and starting positions, from which r²SCAN relaxed it. A reconstruction may have been missed, and no other thickness was tried.", "The remaining notes are on the crystal's structure and ground state.", "r²SCAN can give a metal moments that are too large, or that the real one lacks, and can choose the wrong order.", "r²SCAN's large moments on Mn made several metals' volumes over 5% too large in our tests."], "structure": {"cell": {"a": 6.094, "b": 3.817, "c": 7.176}, "sites": [["Mn", "4c", 0.027, 0.25, 0.1808], ["Rh", "4c", 0.1611, 0.25, 0.5639], ["Si", "4c", 0.2736, 0.25, 0.8771]], "relaxed_in": "r²SCAN", "starting_structure": "a calculated one from the Materials Project", "slab": {"atoms": 24, "thickness_A": 12.2, "surface_cell": {"a": 3.82, "b": 7.18, "gamma": 90.0}}}, "values": {"surface_energy_J_per_m2": 1.81, "work_function_eV": 3.92, "tensile_surface_stress_averaged_over_directions_N_per_m": -0.1, "outer_atoms_move_out_from_slab_middle_A": {"Mn": -0.21}, "moment_within_spheres_of_topmost_atoms_μB": {"Mn": 3.98}, "their_moment_within_spheres_in_the_crystal_μB": {"Mn": 3.76}}, "ground_state": {"method": "r²SCAN", "program": "dft", "energy_above_hull_meV_per_atom": 0, "magnetic_order": "ferromagnetic"}, "run_times": {"this_property": ["The learned potential PET-OMat, first guess at the structure, which DFT may not use (12 atoms): 8 s on 4 vCPUs (AMD EPYC).", "The learned potential PET-OMat, screening and relaxations of candidate slabs, 3 runs (at most 96 atoms): from 36 s (1 face) to 2.5 min (13 faces) on 16 vCPUs, summing to 3.9 min.", "r²SCAN relaxation in a fixed cell, 3 runs (spin-polarised, cell with vacuum, 5 steps): from 77 s (24 atoms, 60 k-points) to 2.6 min (36 atoms, 40 k-points) on 16 vCPUs (Intel Xeon), summing to 5.4 min.", "r²SCAN single point, 6 runs (spin-polarised): from 35 s (12 atoms, 1,350 k-points) to 2.9 min (36 atoms, 90 k-points, cell with vacuum) on 16 vCPUs (Intel Xeon), summing to 7.8 min.", "Together these used 4.5 vCPU-hours.", "These runs were for 3 cuts of its faces together."]}}